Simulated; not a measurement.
{"material": "amorphous Ga₀.₆Ti₀.₄O₁.₀₃N₀.₄₄ on GaN", "family": "amorphous insulators on GaN and silicon carbide", "design": {"channel": "GaN", "host": "Ga", "guest": "Ti", "share": 0.4, "nitrogen": 0.3}, "what": "one periodic stack of amorphous Ga₀.₆Ti₀.₄O₁.₀₃N₀.₄₄ and GaN(0001), with two interfaces", "formula": "Ga150Ti20H18N144O58", "method": "Quenched from the melt with the learned potential PET-MAD, and partly relaxed in r²SCAN with the channel's inner planes held. The barriers use this stack's line-up, HSE06 edges for the channel, and dielectric-dependent PBE0 edges for the vibrating glass. The channel is two mirrored halves, whose backs are capped with hydrogen and face each other across a gap.", "check_against_measurements": {"summary": "Barriers for holes were compared with 18 photoemission values from three groups, mostly of simple oxides on GaN. A change of insulator within one group's values was 0.63 eV off, against 1.03 eV for predicting no change, but among the metal oxides alone it was hardly better than predicting no change. Barriers for electrons failed the same check (1.6 eV off, no better than no change), and oxynitrides, the interface's own dipole and the other properties are unchecked.", "properties": {"barrier for holes": {"bar": "missed, with an error in a change of 0.63 eV, where 0.5 was allowed and predicting no change gives 1.03", "least_change_taken_as_resolved": "0.65 eV"}}, "failed": {"barrier for electrons": "an error in a change of 1.63 eV, against a bar of 0.50 and 1.60 for predicting no change"}}, "known_limit": "Against 12 measured cases on GaN and SiC, ten of this method's conduction edges were within about 0.8 eV, as often high as low. MgO's was about 3 eV too low, and that of an oxide of Al and Ti 1.5 eV too high. So a change in the barrier for electrons between insulators was no better than predicting none.", "caveats": ["By our own rule, a cell is partly crystallised if its cations' strongest Bragg peak is over half a perfect crystal's. Glassy ones have 0.15 to 0.4 of it, and some lie between.", "The hybrid's gaps of these glasses can miss those of real films by about 2 eV either way. Silica's is 9.9 eV against a measured 8.9 (Afanas'ev and Stesmans, 2000), and MgO's barriers on GaN are 2.3 eV for holes and 0.1 for electrons, against a measured 1.2 and 2.8 (Supardan and colleagues, 2019)."], "against_photoemission": "This very pair wasn't compared. In the check's Ga₂O₃ on GaN, the insulator's conduction edge over the channel's valence edge is 0.38 eV below one group's measured value, and the barrier for holes is within 0.1 eV of one group's measured value. Nitrogen moves the valence edge, and this design may miss by another amount.", "quench_ps": 13.8, "partly_crystallised": false, "strongest_bragg_peak_of_the_cations": 0.277, "barriers_ev": {"electrons": 0.644, "holes": 0.127}, "r2scan_gap_at_one_k_point_ev": 1.586, "largest_force_left_ev_angstrom": 0.156, "structure_from_learned_potential": {"lattice_angstrom": [[9.567, 5.524, 0.0], [-9.567, 5.524, 0.0], [0.0, 0.0, 46.447]], "sites_fractional": [["Ga", 0.9992, 0.5016, 0.6037], ["Ga", 0.1692, 0.838, 0.6008], ["Ga", 0.9988, 0.0016, 0.6028], ["Ga", 0.1683, 0.3341, 0.6024], ["Ga", 0.329, 0.6673, 0.6052], ["Ga", 0.3362, 0.1709, 0.6042], ["Ga", 0.5069, 0.5051, 0.6035], ["Ga", 0.6659, 0.8357, 0.6064], ["Ga", 0.4987, 0.9992, 0.6026], ["Ga", 0.671, 0.3357, 0.6032], ["Ga", 0.8385, 0.6713, 0.6046], ["Ga", 0.836, 0.1678, 0.603], ["N", 0.1652, 0.6669, 0.5897], ["N", 0.3369, 0.0067, 0.5893], ["N", 0.1683, 0.1672, 0.5901], ["N", 0.3368, 0.5035, 0.5914], ["N", 0.4977, 0.8301, 0.5905], ["N", 0.5032, 0.3366, 0.5902], ["N", 0.6724, 0.6729, 0.5909], ["N", 0.8307, 0.9997, 0.5898], ["N", 0.6679, 0.1668, 0.5904], ["N", 0.8345, 0.5044, 0.59], ["N", 0.0015, 0.8368, 0.5896], ["N", 0.0013, 0.336, 0.5898], ["Ga", 0.1668, 0.6661, 0.5479], ["Ga", 0.3343, 0.0016, 0.5476], ["Ga", 0.167, 0.1664, 0.548], ["Ga", 0.3343, 0.5012, 0.5485], ["Ga", 0.5, 0.8322, 0.5485], ["Ga", 0.5004, 0.3337, 0.5482], ["Ga", 0.668, 0.6683, 0.5486], ["Ga", 0.8322, 0.9993, 0.5481], ["Ga", 0.6669, 0.1666, 0.5481], ["Ga", 0.8336, 0.5011, 0.5481], ["Ga", 0.9995, 0.8334, 0.5477], ["Ga", 0.9998, 0.3338, 0.5479], ["N", 0.0, 0.5, 0.5344], ["N", 0.1667, 0.8333, 0.5344], ["N", 0.0, 0.0, 0.5344], ["N", 0.1667, 0.3333, 0.5344], ["N", 0.3333, 0.6667, 0.5344], ["N", 0.3333, 0.1667, 0.5344], ["N", 0.5, 0.5, 0.5344], ["N", 0.6667, 0.8333, 0.5344], ["N", 0.5, 0.0, 0.5344], ["N", 0.6667, 0.3333, 0.5344], ["N", 0.8333, 0.6667, 0.5344], ["N", 0.8333, 0.1667, 0.5344], ["Ga", 0.0, 0.5, 0.4922], ["Ga", 0.1667, 0.8333, 0.4922], ["Ga", 0.0, 0.0, 0.4922], ["Ga", 0.1667, 0.3333, 0.4922], ["Ga", 0.3333, 0.6667, 0.4922], ["Ga", 0.3333, 0.1667, 0.4922], ["Ga", 0.5, 0.5, 0.4922], ["Ga", 0.6667, 0.8333, 0.4922], ["Ga", 0.5, 0.0, 0.4922], ["Ga", 0.6667, 0.3333, 0.4922], ["Ga", 0.8333, 0.6667, 0.4922], ["Ga", 0.8333, 0.1667, 0.4922], ["N", 0.1667, 0.6667, 0.4785], ["N", 0.3333, 1.0, 0.4785], ["N", 0.1667, 0.1667, 0.4785], ["N", 0.3333, 0.5, 0.4785], ["N", 0.5, 0.8333, 0.4785], ["N", 0.5, 0.3333, 0.4785], ["N", 0.6667, 0.6667, 0.4785], ["N", 0.8333, 1.0, 0.4785], ["N", 0.6667, 0.1667, 0.4785], ["N", 0.8333, 0.5, 0.4785], ["N", 0.0, 0.8333, 0.4785], ["N", 1.0, 0.3333, 0.4785], ["Ga", 0.1667, 0.6667, 0.4363], ["Ga", 0.3333, 1.0, 0.4363], ["Ga", 0.1667, 0.1667, 0.4363], ["Ga", 0.3333, 0.5, 0.4363], ["Ga", 0.5, 0.8333, 0.4363], ["Ga", 0.5, 0.3333, 0.4363], ["Ga", 0.6667, 0.6667, 0.4363], ["Ga", 0.8333, 1.0, 0.4363], ["Ga", 0.6667, 0.1667, 0.4363], ["Ga", 0.8333, 0.5, 0.4363], ["Ga", 0.0, 0.8333, 0.4363], ["Ga", 1.0, 0.3333, 0.4363], ["N", 0.0, 0.5, 0.4225], ["N", 0.1667, 0.8333, 0.4225], ["N", 0.0, 0.0, 0.4225], ["N", 0.1667, 0.3333, 0.4225], ["N", 0.3333, 0.6667, 0.4225], ["N", 0.3333, 0.1667, 0.4225], ["N", 0.5, 0.5, 0.4225], ["N", 0.6667, 0.8333, 0.4225], ["N", 0.5, 0.0, 0.4225], ["N", 0.6667, 0.3333, 0.4225], ["N", 0.8333, 0.6667, 0.4225], ["N", 0.8333, 0.1667, 0.4225], ["Ga", 0.0, 0.5, 0.3804], ["Ga", 0.1667, 0.8333, 0.3804], ["Ga", 0.0, 0.0, 0.3804], ["Ga", 0.1667, 0.3333, 0.3804], ["Ga", 0.3333, 0.6667, 0.3804], ["Ga", 0.3333, 0.1667, 0.3804], ["Ga", 0.5, 0.5, 0.3804], ["Ga", 0.6667, 0.8333, 0.3804], ["Ga", 0.5, 0.0, 0.3804], ["Ga", 0.6667, 0.3333, 0.3804], ["Ga", 0.8333, 0.6667, 0.3804], ["Ga", 0.8333, 0.1667, 0.3804], ["N", 0.1667, 0.6667, 0.3666], ["N", 0.3333, 1.0, 0.3666], ["N", 0.1667, 0.1667, 0.3666], ["N", 0.3333, 0.5, 0.3666], ["N", 0.5, 0.8333, 0.3666], ["N", 0.5, 0.3333, 0.3666], ["N", 0.6667, 0.6667, 0.3666], ["N", 0.8333, 1.0, 0.3666], ["N", 0.6667, 0.1667, 0.3666], ["N", 0.8333, 0.5, 0.3666], ["N", 0.0, 0.8333, 0.3666], ["N", 1.0, 0.3333, 0.3666], ["H", 0.3333, 1.0, 0.3447], ["H", 0.1667, 0.1667, 0.3447], ["H", 0.3333, 0.5, 0.3447], ["H", 0.5, 0.8333, 0.3447], ["H", 0.6667, 0.6667, 0.3447], ["H", 0.6667, 0.1667, 0.3447], ["H", 0.8333, 0.5, 0.3447], ["H", 0.0, 0.8333, 0.3447], ["H", 1.0, 0.3333, 0.3447], ["Ga", 0.9992, 0.4936, 0.0036], ["Ga", 0.1652, 0.8293, 0.9995], ["Ga", 0.0006, 0.9983, 0.0016], ["Ga", 0.1623, 0.329, 0.9989], ["Ga", 0.3327, 0.6663, 1.0], ["Ga", 0.3312, 0.1667, 0.0006], ["Ga", 0.4993, 0.4971, 0.9989], ["Ga", 0.6753, 0.8331, 0.9984], ["Ga", 0.4969, 0.9975, 0.9988], ["Ga", 0.6641, 0.3278, 0.0001], ["Ga", 0.8346, 0.6619, 0.9996], ["Ga", 0.8289, 0.1589, 1.0], ["N", 0.1679, 0.6663, 0.0149], ["N", 0.3306, 0.998, 0.0135], ["N", 0.1666, 0.1669, 0.0145], ["N", 0.3323, 0.498, 0.0124], ["N", 0.504, 0.8322, 0.0116], ["N", 0.4991, 0.3327, 0.0137], ["N", 0.6667, 0.662, 0.0128], ["N", 0.834, 0.9954, 0.0149], ["N", 0.6632, 0.1609, 0.0137], ["N", 0.83, 0.4945, 0.014], ["N", 0.9986, 0.8291, 0.0136], ["N", 0.9966, 0.3251, 0.0147], ["Ga", 0.1675, 0.6675, 0.0564], ["Ga", 0.3331, 0.9998, 0.0556], ["Ga", 0.1669, 0.1672, 0.0561], ["Ga", 0.3331, 0.4995, 0.0552], ["Ga", 0.5013, 0.8337, 0.0549], ["Ga", 0.5001, 0.3336, 0.0557], ["Ga", 0.6667, 0.6662, 0.0552], ["Ga", 0.8333, 0.9993, 0.0562], ["Ga", 0.6664, 0.1658, 0.0556], ["Ga", 0.8323, 0.4993, 0.0561], ["Ga", 0.9999, 0.8326, 0.0558], ["Ga", 0.9997, 0.3312, 0.0562], ["N", 0.0, 0.5, 0.0697], ["N", 0.1667, 0.8333, 0.0697], ["N", 0.0, 0.0, 0.0697], ["N", 0.1667, 0.3333, 0.0697], ["N", 0.3333, 0.6667, 0.0697], ["N", 0.3333, 0.1667, 0.0697], ["N", 0.5, 0.5, 0.0697], ["N", 0.6667, 0.8333, 0.0697], ["N", 0.5, 0.0, 0.0697], ["N", 0.6667, 0.3333, 0.0697], ["N", 0.8333, 0.6667, 0.0697], ["N", 0.8333, 0.1667, 0.0697], ["Ga", 0.0, 0.5, 0.1118], ["Ga", 0.1667, 0.8333, 0.1118], ["Ga", 0.0, 0.0, 0.1118], ["Ga", 0.1667, 0.3333, 0.1118], ["Ga", 0.3333, 0.6667, 0.1118], ["Ga", 0.3333, 0.1667, 0.1118], ["Ga", 0.5, 0.5, 0.1118], ["Ga", 0.6667, 0.8333, 0.1118], ["Ga", 0.5, 0.0, 0.1118], ["Ga", 0.6667, 0.3333, 0.1118], ["Ga", 0.8333, 0.6667, 0.1118], ["Ga", 0.8333, 0.1667, 0.1118], ["N", 0.1667, 0.6667, 0.1256], ["N", 0.3333, 1.0, 0.1256], ["N", 0.1667, 0.1667, 0.1256], ["N", 0.3333, 0.5, 0.1256], ["N", 0.5, 0.8333, 0.1256], ["N", 0.5, 0.3333, 0.1256], ["N", 0.6667, 0.6667, 0.1256], ["N", 0.8333, 1.0, 0.1256], ["N", 0.6667, 0.1667, 0.1256], ["N", 0.8333, 0.5, 0.1256], ["N", 0.0, 0.8333, 0.1256], ["N", 1.0, 0.3333, 0.1256], ["Ga", 0.1667, 0.6667, 0.1678], ["Ga", 0.3333, 1.0, 0.1678], ["Ga", 0.1667, 0.1667, 0.1678], ["Ga", 0.3333, 0.5, 0.1678], ["Ga", 0.5, 0.8333, 0.1678], ["Ga", 0.5, 0.3333, 0.1678], ["Ga", 0.6667, 0.6667, 0.1678], ["Ga", 0.8333, 1.0, 0.1678], ["Ga", 0.6667, 0.1667, 0.1678], ["Ga", 0.8333, 0.5, 0.1678], ["Ga", 0.0, 0.8333, 0.1678], ["Ga", 1.0, 0.3333, 0.1678], ["N", 0.0, 0.5, 0.1815], ["N", 0.1667, 0.8333, 0.1815], ["N", 0.0, 0.0, 0.1815], ["N", 0.1667, 0.3333, 0.1815], ["N", 0.3333, 0.6667, 0.1815], ["N", 0.3333, 0.1667, 0.1815], ["N", 0.5, 0.5, 0.1815], ["N", 0.6667, 0.8333, 0.1815], ["N", 0.5, 0.0, 0.1815], ["N", 0.6667, 0.3333, 0.1815], ["N", 0.8333, 0.6667, 0.1815], ["N", 0.8333, 0.1667, 0.1815], ["Ga", 0.0, 0.5, 0.2237], ["Ga", 0.1667, 0.8333, 0.2237], ["Ga", 0.0, 0.0, 0.2237], ["Ga", 0.1667, 0.3333, 0.2237], ["Ga", 0.3333, 0.6667, 0.2237], ["Ga", 0.3333, 0.1667, 0.2237], ["Ga", 0.5, 0.5, 0.2237], ["Ga", 0.6667, 0.8333, 0.2237], ["Ga", 0.5, 0.0, 0.2237], ["Ga", 0.6667, 0.3333, 0.2237], ["Ga", 0.8333, 0.6667, 0.2237], ["Ga", 0.8333, 0.1667, 0.2237], ["N", 0.1667, 0.6667, 0.2375], ["N", 0.3333, 1.0, 0.2375], ["N", 0.1667, 0.1667, 0.2375], ["N", 0.3333, 0.5, 0.2375], ["N", 0.5, 0.8333, 0.2375], ["N", 0.5, 0.3333, 0.2375], ["N", 0.6667, 0.6667, 0.2375], ["N", 0.8333, 1.0, 0.2375], ["N", 0.6667, 0.1667, 0.2375], ["N", 0.8333, 0.5, 0.2375], ["N", 0.0, 0.8333, 0.2375], ["N", 1.0, 0.3333, 0.2375], ["H", 0.3333, 1.0, 0.2594], ["H", 0.1667, 0.1667, 0.2594], ["H", 0.3333, 0.5, 0.2594], ["H", 0.5, 0.8333, 0.2594], ["H", 0.6667, 0.6667, 0.2594], ["H", 0.6667, 0.1667, 0.2594], ["H", 0.8333, 0.5, 0.2594], ["H", 0.0, 0.8333, 0.2594], ["H", 1.0, 0.3333, 0.2594], ["Ti", 0.4973, 0.1684, 0.9386], ["O", 0.6718, 0.5377, 0.7389], ["O", 0.3813, 0.0394, 0.8634], ["O", 0.5421, 0.5168, 0.6434], ["Ga", 0.2928, 0.1417, 0.6807], ["O", 0.4882, 0.2379, 0.755], ["Ga", 0.1232, 0.7242, 0.8219], ["O", 0.1397, 0.994, 0.7381], ["N", 0.0458, 0.3116, 0.7944], ["O", 0.3131, 0.4879, 0.9168], ["Ga", 0.9958, 0.6344, 0.9432], ["Ti", 0.1665, 0.8588, 0.7162], ["Ti", 0.3132, 0.8414, 0.6633], ["O", 0.6809, 0.3428, 0.6431], ["Ti", 0.3263, 0.3284, 0.9335], ["O", 0.6296, 0.289, 0.9613], ["N", 0.6664, 0.8365, 0.6479], ["O", 0.5861, 0.124, 0.9079], ["Ti", 0.1703, 0.5074, 0.941], ["Ga", 0.1332, 0.639, 0.756], ["O", 0.8387, 0.6422, 0.9588], ["O", 0.8206, 0.1199, 0.9618], ["N", 0.3771, 0.5381, 0.6882], ["N", 0.7272, 0.3306, 0.7928], ["N", 0.1512, 0.8193, 0.9577], ["O", 0.8723, 0.0163, 0.6904], ["Ti", 0.486, 0.8746, 0.7316], ["O", 0.8144, 0.7873, 0.8569], ["Ga", 0.3215, 0.8353, 0.9383], ["N", 0.0846, 0.5763, 0.9152], ["Ga", 0.3677, 0.5693, 0.727], ["O", 0.1874, 0.177, 0.9112], ["Ga", 0.937, 0.122, 0.7819], ["N", 0.9067, 0.3688, 0.8394], ["N", 0.1467, 0.8846, 0.7983], ["Ga", 0.9132, 0.3849, 0.79], ["O", 0.9872, 0.9935, 0.7933], ["O", 0.5837, 0.0743, 0.7356], ["O", 0.4607, 0.99, 0.959], ["O", 0.0283, 0.0187, 0.9617], ["N", 0.4813, 0.2861, 0.697], ["Ga", 0.1748, 0.6824, 0.8825], ["O", 0.3291, 0.1781, 0.9601], ["O", 0.2931, 0.6587, 0.6455], ["N", 0.5306, 0.736, 0.7414], ["O", 0.7545, 0.0669, 0.7853], ["O", 0.1425, 0.7197, 0.688], ["Ga", 0.5435, 0.6606, 0.6684], ["N", 0.3262, 0.9931, 0.6927], ["Ga", 0.5914, 0.4042, 0.886], ["Ga", 0.2088, 0.4818, 0.6681], ["Ga", 0.0234, 0.3486, 0.7266], ["N", 0.8446, 0.4863, 0.6937], ["O", 0.5749, 0.8156, 0.8244], ["Ga", 0.615, 0.1823, 0.7698], ["O", 0.061, 0.5784, 0.7942], ["N", 0.3648, 0.8009, 0.8993], ["Ti", 0.5252, 0.0079, 0.8785], ["N", 0.0012, 0.698, 0.7428], ["Ga", 0.0145, 0.8642, 0.7674], ["O", 0.0125, 0.4953, 0.9647], ["Ga", 0.7133, 0.3023, 0.8335], ["Ga", 0.5386, 0.3611, 0.6592], ["Ga", 0.0406, 0.1286, 0.8823], ["Ga", 0.968, 0.6264, 0.6678], ["Ti", 0.1329, 0.9644, 0.9385], ["O", 0.3302, 0.4977, 0.8089], ["N", 0.46, 0.6158, 0.8614], ["Ga", 0.1333, 0.0295, 0.8193], ["O", 0.1274, 0.2889, 0.8573], ["Ti", 0.3015, 0.3479, 0.8378], ["O", 0.3114, 0.6712, 0.9593], ["Ga", 0.7467, 0.9276, 0.9252], ["Ti", 0.311, 0.1244, 0.884], ["Ti", 0.4935, 0.3712, 0.7354], ["Ti", 0.6727, 0.6347, 0.9384], ["Ga", 0.6254, 0.9963, 0.8137], ["O", 0.4842, 0.9676, 0.6422], ["N", 0.1871, 0.5072, 0.7442], ["O", 0.2054, 0.5856, 0.8508], ["O", 0.9958, 0.1706, 0.7412], ["Ti", 0.6469, 0.7776, 0.8637], ["O", 0.4868, 0.8699, 0.6924], ["O", 0.6301, 0.1096, 0.8437], ["O", 0.0002, 0.8676, 0.693], ["N", 0.2951, 0.8242, 0.7458], ["Ti", 0.9993, 0.0251, 0.7192], ["O", 0.8804, 0.7073, 0.6451], ["Ga", 0.5235, 0.1327, 0.7027], ["O", 0.5073, 0.4987, 0.9574], ["O", 0.7171, 0.8195, 0.9599], ["Ti", 0.0717, 0.4027, 0.8348], ["N", 0.0706, 0.7371, 0.8589], ["O", 0.9779, 0.4938, 0.6434], ["O", 0.2557, 0.2188, 0.8111], ["O", 0.8976, 0.3908, 0.7456], ["O", 0.3571, 0.4078, 0.7496], ["O", 0.6665, 0.4113, 0.853], ["O", 0.4987, 0.0262, 0.7915], ["O", 0.8645, 0.8658, 0.7439], ["Ti", 0.9836, 0.8293, 0.8727], ["Ti", 0.8632, 0.8486, 0.6676], ["Ga", 0.8329, 0.3335, 0.6682], ["O", 0.2975, 0.0113, 0.9169], ["Ga", 0.9881, 0.1632, 0.945], ["N", 0.9038, 0.0809, 0.9097], ["O", 0.1969, 0.8556, 0.6398], ["O", 0.6417, 0.932, 0.8753], ["O", 0.704, 0.553, 0.9088], ["N", 0.1114, 0.0243, 0.861], ["Ga", 0.6904, 0.7235, 0.7318], ["Ga", 0.6429, 0.9874, 0.6639], ["Ga", 0.3186, 0.9034, 0.7845], ["O", 0.3144, 0.7779, 0.8134], ["O", 0.7065, 0.7148, 0.692], ["O", 0.1557, 0.3247, 0.6423], ["N", 0.1528, 0.3275, 0.9573], ["O", 0.0014, 0.8467, 0.9125], ["N", 0.4562, 0.2859, 0.9124], ["N", 0.0224, 0.3441, 0.6863], ["Ga", 0.2213, 0.4092, 0.7752], ["O", 0.6796, 0.156, 0.6822], ["O", 0.14, 0.1558, 0.6911], ["Ti", 0.8436, 0.5216, 0.7316], ["O", 0.844, 0.1683, 0.6435], ["Ga", 0.4317, 0.6662, 0.9005], ["N", 0.6285, 0.7458, 0.9092], ["Ti", 0.0046, 0.1796, 0.6652], ["Ti", 0.3872, 0.6639, 0.8298], ["O", 0.9812, 0.0078, 0.6425], ["O", 0.3903, 0.3031, 0.8626], ["O", 0.3642, 0.207, 0.6438]]}, "structure_after_r2scan": {"lattice_angstrom": [[9.567, 5.524, 0.0], [-9.567, 5.524, 0.0], [0.0, 0.0, 46.447]], "sites_fractional": [["Ga", 0.9986, 0.5023, 0.604], ["Ga", 0.1689, 0.8389, 0.6011], ["Ga", 0.9981, 0.0019, 0.6032], ["Ga", 0.1675, 0.3343, 0.603], ["Ga", 0.328, 0.6681, 0.6054], ["Ga", 0.3357, 0.1715, 0.6047], ["Ga", 0.5062, 0.5054, 0.6041], ["Ga", 0.6652, 0.8364, 0.6066], ["Ga", 0.4977, 0.9997, 0.6029], ["Ga", 0.6702, 0.336, 0.6037], ["Ga", 0.8376, 0.6718, 0.6049], ["Ga", 0.8356, 0.1683, 0.6035], ["N", 0.1644, 0.6679, 0.5897], ["N", 0.3365, 0.0076, 0.5894], ["N", 0.1678, 0.1676, 0.5904], ["N", 0.3361, 0.5038, 0.5916], ["N", 0.4968, 0.8309, 0.5905], ["N", 0.5028, 0.3372, 0.5904], ["N", 0.6717, 0.6733, 0.5911], ["N", 0.8306, 0.0004, 0.5899], ["N", 0.6675, 0.1674, 0.5906], ["N", 0.8338, 0.5048, 0.5901], ["N", 0.0009, 0.8373, 0.5897], ["N", 0.0009, 0.3367, 0.59], ["Ga", 0.1666, 0.6662, 0.548], ["Ga", 0.3344, 0.0018, 0.5477], ["Ga", 0.167, 0.1664, 0.5482], ["Ga", 0.3342, 0.5012, 0.5487], ["Ga", 0.4999, 0.8324, 0.5486], ["Ga", 0.5004, 0.3338, 0.5484], ["Ga", 0.668, 0.6684, 0.5488], ["Ga", 0.8322, 0.9994, 0.5483], ["Ga", 0.6669, 0.1667, 0.5483], ["Ga", 0.8335, 0.5012, 0.5483], ["Ga", 0.9994, 0.8336, 0.5479], ["Ga", 0.9999, 0.3338, 0.5481], ["N", 0.0, 0.5, 0.5344], ["N", 0.1667, 0.8333, 0.5344], ["N", 0.0, 0.0, 0.5344], ["N", 0.1667, 0.3333, 0.5344], ["N", 0.3333, 0.6667, 0.5344], ["N", 0.3333, 0.1667, 0.5344], ["N", 0.5, 0.5, 0.5344], ["N", 0.6667, 0.8333, 0.5344], ["N", 0.5, 0.0, 0.5344], ["N", 0.6667, 0.3333, 0.5344], ["N", 0.8333, 0.6667, 0.5344], ["N", 0.8333, 0.1667, 0.5344], ["Ga", 0.0, 0.5, 0.4922], ["Ga", 0.1667, 0.8333, 0.4922], ["Ga", 0.0, 0.0, 0.4922], ["Ga", 0.1667, 0.3333, 0.4922], ["Ga", 0.3333, 0.6667, 0.4922], ["Ga", 0.3333, 0.1667, 0.4922], ["Ga", 0.5, 0.5, 0.4922], ["Ga", 0.6667, 0.8333, 0.4922], ["Ga", 0.5, 0.0, 0.4922], ["Ga", 0.6667, 0.3333, 0.4922], ["Ga", 0.8333, 0.6667, 0.4922], ["Ga", 0.8333, 0.1667, 0.4922], ["N", 0.1667, 0.6667, 0.4785], ["N", 0.3333, 1.0, 0.4785], ["N", 0.1667, 0.1667, 0.4785], ["N", 0.3333, 0.5, 0.4785], ["N", 0.5, 0.8333, 0.4785], ["N", 0.5, 0.3333, 0.4785], ["N", 0.6667, 0.6667, 0.4785], ["N", 0.8333, 1.0, 0.4785], ["N", 0.6667, 0.1667, 0.4785], ["N", 0.8333, 0.5, 0.4785], ["N", 0.0, 0.8333, 0.4785], ["N", 1.0, 0.3333, 0.4785], ["Ga", 0.1667, 0.6667, 0.4363], ["Ga", 0.3333, 1.0, 0.4363], ["Ga", 0.1667, 0.1667, 0.4363], ["Ga", 0.3333, 0.5, 0.4363], ["Ga", 0.5, 0.8333, 0.4363], ["Ga", 0.5, 0.3333, 0.4363], ["Ga", 0.6667, 0.6667, 0.4363], ["Ga", 0.8333, 1.0, 0.4363], ["Ga", 0.6667, 0.1667, 0.4363], ["Ga", 0.8333, 0.5, 0.4363], ["Ga", 0.0, 0.8333, 0.4363], ["Ga", 1.0, 0.3333, 0.4363], ["N", 0.0, 0.5, 0.4225], ["N", 0.1667, 0.8333, 0.4225], ["N", 0.0, 0.0, 0.4225], ["N", 0.1667, 0.3333, 0.4225], ["N", 0.3333, 0.6667, 0.4225], ["N", 0.3333, 0.1667, 0.4225], ["N", 0.5, 0.5, 0.4225], ["N", 0.6667, 0.8333, 0.4225], ["N", 0.5, 0.0, 0.4225], ["N", 0.6667, 0.3333, 0.4225], ["N", 0.8333, 0.6667, 0.4225], ["N", 0.8333, 0.1667, 0.4225], ["Ga", 0.0, 0.5, 0.3804], ["Ga", 0.1667, 0.8333, 0.3804], ["Ga", 0.0, 0.0, 0.3804], ["Ga", 0.1667, 0.3333, 0.3804], ["Ga", 0.3333, 0.6667, 0.3804], ["Ga", 0.3333, 0.1667, 0.3804], ["Ga", 0.5, 0.5, 0.3804], ["Ga", 0.6667, 0.8333, 0.3804], ["Ga", 0.5, 0.0, 0.3804], ["Ga", 0.6667, 0.3333, 0.3804], ["Ga", 0.8333, 0.6667, 0.3804], ["Ga", 0.8333, 0.1667, 0.3804], ["N", 0.1667, 0.6667, 0.3666], ["N", 0.3333, 1.0, 0.3666], ["N", 0.1667, 0.1667, 0.3666], ["N", 0.3333, 0.5, 0.3666], ["N", 0.5, 0.8333, 0.3666], ["N", 0.5, 0.3333, 0.3666], ["N", 0.6667, 0.6667, 0.3666], ["N", 0.8333, 1.0, 0.3666], ["N", 0.6667, 0.1667, 0.3666], ["N", 0.8333, 0.5, 0.3666], ["N", 0.0, 0.8333, 0.3666], ["N", 1.0, 0.3333, 0.3666], ["H", 0.3333, 1.0, 0.3447], ["H", 0.1667, 0.1667, 0.3447], ["H", 0.3333, 0.5, 0.3447], ["H", 0.5, 0.8333, 0.3447], ["H", 0.6667, 0.6667, 0.3447], ["H", 0.6667, 0.1667, 0.3447], ["H", 0.8333, 0.5, 0.3447], ["H", 0.0, 0.8333, 0.3447], ["H", 1.0, 0.3333, 0.3447], ["Ga", 0.9998, 0.4938, 0.0036], ["Ga", 0.1655, 0.8301, 0.9995], ["Ga", 0.0009, 0.9982, 0.0016], ["Ga", 0.1621, 0.3291, 0.9989], ["Ga", 0.3329, 0.6668, 0.9999], ["Ga", 0.3316, 0.1675, 0.0005], ["Ga", 0.4997, 0.4975, 0.9988], ["Ga", 0.6756, 0.8335, 0.9983], ["Ga", 0.4972, 0.998, 0.9989], ["Ga", 0.6641, 0.328, 0.0], ["Ga", 0.8349, 0.6623, 0.9998], ["Ga", 0.8293, 0.1595, 0.0002], ["N", 0.1683, 0.6669, 0.0148], ["N", 0.3311, 0.9989, 0.0135], ["N", 0.1668, 0.1671, 0.0145], ["N", 0.3327, 0.4986, 0.0124], ["N", 0.5042, 0.8327, 0.0117], ["N", 0.4995, 0.3332, 0.0138], ["N", 0.667, 0.6624, 0.0129], ["N", 0.8344, 0.9955, 0.0149], ["N", 0.6633, 0.1613, 0.0137], ["N", 0.8306, 0.4947, 0.014], ["N", 0.9991, 0.8295, 0.0138], ["N", 0.9969, 0.3257, 0.0149], ["Ga", 0.1675, 0.6676, 0.0563], ["Ga", 0.333, 0.9999, 0.0555], ["Ga", 0.1669, 0.1673, 0.056], ["Ga", 0.3331, 0.4995, 0.0551], ["Ga", 0.5013, 0.8337, 0.0549], ["Ga", 0.4999, 0.3336, 0.0557], ["Ga", 0.6667, 0.6662, 0.0552], ["Ga", 0.8333, 0.9993, 0.0561], ["Ga", 0.6663, 0.1658, 0.0556], ["Ga", 0.8323, 0.4992, 0.056], ["Ga", 1.0, 0.8328, 0.0558], ["Ga", 0.9997, 0.3314, 0.0562], ["N", 0.0, 0.5, 0.0697], ["N", 0.1667, 0.8333, 0.0697], ["N", 0.0, 0.0, 0.0697], ["N", 0.1667, 0.3333, 0.0697], ["N", 0.3333, 0.6667, 0.0697], ["N", 0.3333, 0.1667, 0.0697], ["N", 0.5, 0.5, 0.0697], ["N", 0.6667, 0.8333, 0.0697], ["N", 0.5, 0.0, 0.0697], ["N", 0.6667, 0.3333, 0.0697], ["N", 0.8333, 0.6667, 0.0697], ["N", 0.8333, 0.1667, 0.0697], ["Ga", 0.0, 0.5, 0.1118], ["Ga", 0.1667, 0.8333, 0.1118], ["Ga", 0.0, 0.0, 0.1118], ["Ga", 0.1667, 0.3333, 0.1118], ["Ga", 0.3333, 0.6667, 0.1118], ["Ga", 0.3333, 0.1667, 0.1118], ["Ga", 0.5, 0.5, 0.1118], ["Ga", 0.6667, 0.8333, 0.1118], ["Ga", 0.5, 0.0, 0.1118], ["Ga", 0.6667, 0.3333, 0.1118], ["Ga", 0.8333, 0.6667, 0.1118], ["Ga", 0.8333, 0.1667, 0.1118], ["N", 0.1667, 0.6667, 0.1256], ["N", 0.3333, 1.0, 0.1256], ["N", 0.1667, 0.1667, 0.1256], ["N", 0.3333, 0.5, 0.1256], ["N", 0.5, 0.8333, 0.1256], ["N", 0.5, 0.3333, 0.1256], ["N", 0.6667, 0.6667, 0.1256], ["N", 0.8333, 1.0, 0.1256], ["N", 0.6667, 0.1667, 0.1256], ["N", 0.8333, 0.5, 0.1256], ["N", 0.0, 0.8333, 0.1256], ["N", 1.0, 0.3333, 0.1256], ["Ga", 0.1667, 0.6667, 0.1678], ["Ga", 0.3333, 1.0, 0.1678], ["Ga", 0.1667, 0.1667, 0.1678], ["Ga", 0.3333, 0.5, 0.1678], ["Ga", 0.5, 0.8333, 0.1678], ["Ga", 0.5, 0.3333, 0.1678], ["Ga", 0.6667, 0.6667, 0.1678], ["Ga", 0.8333, 1.0, 0.1678], ["Ga", 0.6667, 0.1667, 0.1678], ["Ga", 0.8333, 0.5, 0.1678], ["Ga", 0.0, 0.8333, 0.1678], ["Ga", 1.0, 0.3333, 0.1678], ["N", 0.0, 0.5, 0.1815], ["N", 0.1667, 0.8333, 0.1815], ["N", 0.0, 0.0, 0.1815], ["N", 0.1667, 0.3333, 0.1815], ["N", 0.3333, 0.6667, 0.1815], ["N", 0.3333, 0.1667, 0.1815], ["N", 0.5, 0.5, 0.1815], ["N", 0.6667, 0.8333, 0.1815], ["N", 0.5, 0.0, 0.1815], ["N", 0.6667, 0.3333, 0.1815], ["N", 0.8333, 0.6667, 0.1815], ["N", 0.8333, 0.1667, 0.1815], ["Ga", 0.0, 0.5, 0.2237], ["Ga", 0.1667, 0.8333, 0.2237], ["Ga", 0.0, 0.0, 0.2237], ["Ga", 0.1667, 0.3333, 0.2237], ["Ga", 0.3333, 0.6667, 0.2237], ["Ga", 0.3333, 0.1667, 0.2237], ["Ga", 0.5, 0.5, 0.2237], ["Ga", 0.6667, 0.8333, 0.2237], ["Ga", 0.5, 0.0, 0.2237], ["Ga", 0.6667, 0.3333, 0.2237], ["Ga", 0.8333, 0.6667, 0.2237], ["Ga", 0.8333, 0.1667, 0.2237], ["N", 0.1667, 0.6667, 0.2375], ["N", 0.3333, 1.0, 0.2375], ["N", 0.1667, 0.1667, 0.2375], ["N", 0.3333, 0.5, 0.2375], ["N", 0.5, 0.8333, 0.2375], ["N", 0.5, 0.3333, 0.2375], ["N", 0.6667, 0.6667, 0.2375], ["N", 0.8333, 1.0, 0.2375], ["N", 0.6667, 0.1667, 0.2375], ["N", 0.8333, 0.5, 0.2375], ["N", 0.0, 0.8333, 0.2375], ["N", 1.0, 0.3333, 0.2375], ["H", 0.3333, 1.0, 0.2594], ["H", 0.1667, 0.1667, 0.2594], ["H", 0.3333, 0.5, 0.2594], ["H", 0.5, 0.8333, 0.2594], ["H", 0.6667, 0.6667, 0.2594], ["H", 0.6667, 0.1667, 0.2594], ["H", 0.8333, 0.5, 0.2594], ["H", 0.0, 0.8333, 0.2594], ["H", 1.0, 0.3333, 0.2594], ["Ti", 0.4959, 0.1679, 0.9387], ["O", 0.6682, 0.539, 0.739], ["O", 0.3772, 0.0303, 0.8641], ["O", 0.5402, 0.5172, 0.6439], ["Ga", 0.2904, 0.1432, 0.6812], ["O", 0.4892, 0.2447, 0.7564], ["Ga", 0.118, 0.7197, 0.8218], ["O", 0.1329, 0.9913, 0.7386], ["N", 0.0403, 0.3096, 0.7946], ["O", 0.3124, 0.4874, 0.9171], ["Ga", 0.9962, 0.6346, 0.9434], ["Ti", 0.159, 0.8592, 0.716], ["Ti", 0.31, 0.8426, 0.6638], ["O", 0.6794, 0.3426, 0.6435], ["Ti", 0.3252, 0.3265, 0.9336], ["O", 0.6274, 0.2895, 0.9614], ["N", 0.6638, 0.8375, 0.648], ["O", 0.5846, 0.124, 0.908], ["Ti", 0.1713, 0.508, 0.9408], ["Ga", 0.1298, 0.6385, 0.7561], ["O", 0.8394, 0.6435, 0.9592], ["O", 0.8214, 0.1228, 0.9621], ["N", 0.3721, 0.5388, 0.6882], ["N", 0.7256, 0.3274, 0.794], ["N", 0.1514, 0.8192, 0.9578], ["O", 0.8706, 0.0168, 0.6905], ["Ti", 0.4788, 0.8743, 0.7319], ["O", 0.8153, 0.7896, 0.8564], ["Ga", 0.3217, 0.8368, 0.9382], ["N", 0.087, 0.5797, 0.9154], ["Ga", 0.3616, 0.5683, 0.727], ["O", 0.1876, 0.1739, 0.9112], ["Ga", 0.9314, 0.12, 0.7824], ["N", 0.9074, 0.3638, 0.8409], ["N", 0.1414, 0.8809, 0.7985], ["Ga", 0.9104, 0.3825, 0.7896], ["O", 0.9824, 0.9918, 0.7937], ["O", 0.5756, 0.0735, 0.7362], ["O", 0.4605, 0.9911, 0.9592], ["O", 0.0286, 0.0171, 0.9618], ["N", 0.479, 0.286, 0.6975], ["Ga", 0.1776, 0.6836, 0.8825], ["O", 0.3288, 0.1793, 0.9603], ["O", 0.2901, 0.6596, 0.6454], ["N", 0.5243, 0.7365, 0.7413], ["O", 0.7479, 0.0614, 0.7853], ["O", 0.1385, 0.7203, 0.6879], ["Ga", 0.5395, 0.6612, 0.6686], ["N", 0.3221, 0.9935, 0.6932], ["Ga", 0.5916, 0.4042, 0.8866], ["Ga", 0.2037, 0.4819, 0.6681], ["Ga", 0.0178, 0.3468, 0.7269], ["N", 0.8408, 0.487, 0.6938], ["O", 0.5715, 0.8156, 0.8248], ["Ga", 0.6101, 0.1815, 0.7707], ["O", 0.0543, 0.5752, 0.7941], ["N", 0.3686, 0.8023, 0.8995], ["Ti", 0.5241, 0.0053, 0.8792], ["N", 0.9973, 0.6972, 0.7429], ["Ga", 0.0085, 0.8612, 0.7681], ["O", 0.0147, 0.4962, 0.9647], ["Ga", 0.7153, 0.3014, 0.8348], ["Ga", 0.5381, 0.3622, 0.6599], ["Ga", 0.0411, 0.128, 0.8824], ["Ga", 0.9645, 0.6264, 0.6679], ["Ti", 0.1313, 0.9636, 0.9383], ["O", 0.3258, 0.4942, 0.8092], ["N", 0.4594, 0.6144, 0.8616], ["Ga", 0.1296, 0.0268, 0.8195], ["O", 0.1305, 0.2883, 0.8573], ["Ti", 0.3026, 0.3441, 0.8375], ["O", 0.3119, 0.6714, 0.9593], ["Ga", 0.7459, 0.926, 0.9244], ["Ti", 0.3104, 0.121, 0.8839], ["Ti", 0.4906, 0.3732, 0.7359], ["Ti", 0.6727, 0.6343, 0.9389], ["Ga", 0.6205, 0.9956, 0.8141], ["O", 0.4808, 0.9683, 0.6423], ["N", 0.1817, 0.5049, 0.7444], ["O", 0.2051, 0.5839, 0.8513], ["O", 0.9897, 0.1686, 0.7416], ["Ti", 0.647, 0.7782, 0.8631], ["O", 0.4811, 0.8697, 0.6924], ["O", 0.6275, 0.1078, 0.8443], ["O", 0.9965, 0.8656, 0.6932], ["N", 0.2892, 0.823, 0.7457], ["Ti", 0.9941, 0.0245, 0.7202], ["O", 0.8765, 0.7073, 0.6452], ["Ga", 0.5198, 0.1322, 0.7028], ["O", 0.5073, 0.4986, 0.9575], ["O", 0.7143, 0.8183, 0.9599], ["Ti", 0.072, 0.401, 0.8353], ["N", 0.07, 0.7358, 0.8591], ["O", 0.9774, 0.4952, 0.6436], ["O", 0.2518, 0.2152, 0.8106], ["O", 0.8913, 0.3899, 0.7455], ["O", 0.3548, 0.4092, 0.7498], ["O", 0.6708, 0.4132, 0.854], ["O", 0.4922, 0.0251, 0.7923], ["O", 0.8597, 0.8655, 0.7439], ["Ti", 0.9826, 0.8276, 0.8728], ["Ti", 0.8597, 0.8489, 0.6681], ["Ga", 0.8316, 0.3328, 0.669], ["O", 0.2982, 0.0115, 0.9176], ["Ga", 0.9868, 0.1626, 0.9452], ["N", 0.905, 0.079, 0.91], ["O", 0.1951, 0.8584, 0.64], ["O", 0.6449, 0.9323, 0.876], ["O", 0.7045, 0.5525, 0.9094], ["N", 0.1111, 0.0234, 0.8611], ["Ga", 0.6848, 0.7236, 0.7324], ["Ga", 0.6385, 0.9864, 0.664], ["Ga", 0.3132, 0.9, 0.7847], ["O", 0.3079, 0.7705, 0.8125], ["O", 0.7022, 0.7177, 0.6924], ["O", 0.1527, 0.3241, 0.6427], ["N", 0.1522, 0.3267, 0.9574], ["O", 0.0017, 0.8446, 0.9123], ["N", 0.4537, 0.2849, 0.9123], ["N", 0.0169, 0.3421, 0.6866], ["Ga", 0.216, 0.4066, 0.7756], ["O", 0.6768, 0.1545, 0.6828], ["O", 0.1365, 0.1554, 0.6917], ["Ti", 0.8401, 0.5221, 0.7319], ["O", 0.8419, 0.1684, 0.6438], ["Ga", 0.4335, 0.6655, 0.9009], ["N", 0.6293, 0.7442, 0.9092], ["Ti", 0.002, 0.1785, 0.6659], ["Ti", 0.3851, 0.6614, 0.8299], ["O", 0.9795, 0.0078, 0.6427], ["O", 0.3923, 0.297, 0.8618], ["O", 0.3634, 0.2082, 0.6441]]}, "definitions": "The barrier for holes is the channel's valence edge less the insulator's, and that for electrons is the insulator's conduction edge less the channel's. By our own rule, the glass's valence edge passes over one filled level for every 20 anions, which in oxides usually puts it 0.2 to 0.7 eV under the highest, and with nitrogen can put it further. Its conduction edge passes over up to as many empty levels that are spread over fewer than ten atoms.", "run_times": ["r²SCAN and HSE06 on the channel's crystal (4 atoms): 11 s on 16 vCPUs (Intel Xeon).", "melt, quench and vibrations of the glass with PET-MAD, 6 runs (119 atoms): 2,695 to 4,196 s each on 4 vCPUs (AMD EPYC).", "r²SCAN relaxation of the glass in the DFT code, 6 runs (119 atoms): 353 to 992 s each on 16 vCPUs (Intel Xeon).", "levels of the glass in the DFT code, once with HSE06 and twice with dielectric-dependent PBE0, 6 runs (119 atoms): 657 to 933 s each on 16 vCPUs (Intel Xeon).", "melt and quench of the insulator on the channel with PET-MAD, 10 runs (300 atoms): 1,339 to 2,531 s each on 16 vCPUs (AMD EPYC).", "r²SCAN relaxation of the stack in the DFT code, 10 runs (390 atoms): 458 to 1,403 s each on 16 vCPUs (Intel Xeon)."]}